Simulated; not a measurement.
{"formula": "Ca4Ta2O9", "space_group": "P2_1/c", "property": "point defect", "of": {"defect": "interstitial Ta"}, "method": {"name": "r²SCAN supercell at one k-point, searched from several starting structures in PBEsol, corrected for its size, and set against HSE06's band edges", "program": "VASP 6.6.1, with our DFT code for the band edges and the permittivity, and pydefect 0.10.1 for the correction"}, "notes": ["Charges from +5 to +1 were calculated, in a supercell of 120 atoms whose images lie 11.0 Å apart. There, at one mean-value k-point, away from Γ, VASP relaxed 15 defect structures with PBEsol, and then, with r²SCAN, the best at each charge that the defect held. A relaxation stops, often at its first step in the second functional, once it is predicted to gain under 4 meV more in the first or 8 meV in the second, and that gain is counted. One that runs out of steps may have up to 50 meV left. The size correction (after Kumagai and Oba) uses a static permittivity of 19 to 36 by axis.", "The remaining notes are on the crystal's structure and ground state.", "In a wide-gap oxide of Ti, V, Nb, Ta, Mo or W, the gap in r²SCAN is typically 0 to 15% below the measured edge of absorption, by our tests."], "caution": "Some of these results are doubtful; see the notes after them.", "values": {"host_band_gap_eV": 5.58, "stable_charges": null, "transition_levels": [{"charges": "+5/+4", "above_valence_band_eV": 3.63, "below_conduction_band_eV": 1.95}, {"charges": "+4/+3", "above_valence_band_eV": null, "below_conduction_band_eV": null}, {"charges": "+3/+1", "above_valence_band_eV": null, "below_conduction_band_eV": null}], "formation_energy_with_fermi_level_at_valence_band_top_eV": {"+5": -14.11, "+4": -10.48, "+3": null, "+2": -1.41, "+1": 2.91}, "formation_energy_with_fermi_level_in_mid_gap_eV": -0.16, "growth_for_these_energies": {"favours_the_defect": "most", "chemical_potentials_from_elements_at_0_K_eV": {"Ta": 0.0}, "in_equilibrium_with": ["elemental Ta"]}, "opposite_growth": {"chemical_potentials_from_elements_at_0_K_eV": {"Ta": -9.44}, "in_equilibrium_with": ["O₂ gas at 1000 K and 1 bar", "solid CaO from the Materials Project"], "adds_to_formation_energy_eV": 9.44}, "unpaired_electrons": {"+5": 0, "+4": 1, "+3": 0, "+1": 0}, "capture_of_a_carrier": {"charge_before": 4, "captures": "hole", "zero_phonon_line_eV": 3.63, "relaxation_energy_eV": 1.32, "mean_phonon_energy_meV": 66, "huang_rhys_factor": 20.0, "classical_barrier_to_nonradiative_capture_eV": 1.01, "emission_peak_if_radiative_eV": 2.31, "emission_width_at_300_K_eV": 0.75}}, "structure": {"cell": {"a": 9.807, "b": 5.519, "c": 17.046, "beta": 124.04}, "sites": [["Ca", "2a", 0, 0, 0], ["Ca", "2d", 0.5, 0, 0.5], ["Ca", "4e", 0.0463, 0.0196, 0.395], ["Ca", "4e", 0.2855, 0.5033, 0.7709], ["Ca", "4e", 0.3773, 0.0183, 0.0715], ["Ta", "4e", 0.174, 0.5079, 0.3358], ["Ta", "4e", 0.3322, 0.5105, 0.1641], ["O", "4e", 0.0458, 0.699, 0.7498], ["O", "4e", 0.1226, 0.6154, 0.4238], ["O", "4e", 0.172, 0.1702, 0.5533], ["O", "4e", 0.1979, 0.7039, 0.6293], ["O", "4e", 0.2236, 0.0923, 0.735], ["O", "4e", 0.2638, 0.2103, 0.4038], ["O", "4e", 0.378, 0.6783, 0.3987], ["O", "4e", 0.4434, 0.6183, 0.1069], ["O", "4e", 0.48, 0.2089, 0.2176]], "relaxed_in": "r²SCAN", "starting_structure": "a calculated one from the Materials Project"}, "ground_state": {"method": "r²SCAN", "program": "our DFT code", "energy_above_hull_meV_per_atom": 0, "magnetic_order": "none"}, "notes_on_the_results": {"notes": ["Aligned by the mean electrostatic potential, HSE06's valence-band top lies 0.74 eV below r²SCAN's, and its conduction-band bottom 0.34 eV above r²SCAN's, whose gap is 4.50 eV with the supercell's settings. These values leave out spin–orbit coupling, which narrows the ground state's gap by 0.05 eV. Unless it is said below, a deep level stays put while those edges move, so its depth changes by that edge's shift.", "It isn't known whether the defect can turn negative.", "At a charge of +4, with one unpaired electron and 73% of the atoms' spin on one Ta, it has 5 O at 1.90 to 2.17 Å, and one Ca atom has moved 1.2 Å away from it. At a charge of +1, it has 3 O at 1.86 to 2.22 Å, and one O atom has moved 1.0 Å off its site. At a charge of +5, it has 5 O at 1.85 to 2.09 Å, and one Ca atom has moved 1.2 Å away from it.", "At a charge of +3 it or the atoms near it can rearrange, but the best such structure that was found misses being stable by 0.20 eV where it comes nearest: it has 5 O at 1.90 to 2.21 Å, and 2 Ca atoms have moved 0.7 to 0.8 Å away from it.", "At a charge of +4 the defect can capture a hole from the valence-band top, which frees 3.63 eV. The atoms then move, by 3.3 amu^½ Å in mass-weighted distance, and give 1.32 eV to phonons, so the emission peaks at 2.31 eV. Of that relaxation, 0.35 eV is the correction for the cell's size, mostly for the ions' polarisation beyond it. The motion and its forces are only those within the cell. By the forces that set off that motion, the phonons' mean energy is 66 meV, and so the Huang–Rhys factor is 20. That makes the band 0.69 eV wide at half its height in the cold, and 0.75 eV at 300 K. The two states' parabolas cross 1.0 eV up, which is the classical barrier to capture without light. Any error in HSE06's gap passes into these energies. Stiff modes rule the phonons' mean energy, so the Huang–Rhys factor is a lower bound. This isn't the light of a transition within Ta's own d or f shells, which wasn't calculated. The hole is taken from its band's edge, though by this method it first traps itself in this crystal, by 1.06 eV, which would lower the zero-phonon line by as much. In our tests in GaN, this method's emission peaks were 0.15 to 0.9 eV too low.", "Where Ta has a partly filled d or f shell, its levels are less sure, since r²SCAN misplaces such a shell. At a charge of +5 the correction for the cell's size is 1.8 eV. It takes the charge as a point, and hasn't been tested here at so high a charge, so what rests on that state is less sure than usual.", "These further numbers aren't settled. With a calculated band mass of 1.1 free-electron masses, a hydrogen-like model would bind the electron at a charge of 0 by roughly 0.022 eV.", "The closed shell at a charge of +3 came out unstable beside a stable open one, from whose structure it wasn't started. So a lower form or spin of it may have been missed, and its energy and levels aren't settled. No charge more negative than +1 was calculated. The defect may rearrange again to take more carriers, so which of those are stable isn't known.", "These numbers aren't settled, and are only for information. The charges that came out stable are +5, +4, +1 and 0. With the Fermi level at the valence-band top, the formation energy came out at −5.83 eV at a charge of +3 and 8.47 eV or less at 0. A bound isn't a run's energy, but that of the next charge with a weakly bound carrier added. Counted from the valence-band top, the runs put the level (+4/+1) at 4.46 eV.", "O₂ is taken as no richer than at 1000 K and 1 bar, and all else is at 0 K. With the Fermi level less than 2.82 eV above the valence-band top its energy is below zero, so it would form until it had pushed the Fermi level back.", "The size correction reaches 1.8 eV, so the energy at a charge of +5 is less sure. Each charge's spin was chosen at a k-point that splits degenerate levels, and in PBEsol unless another came close there, so a higher one may be the true one. Only its likeliest places were calculated, so a lower one may have been missed. Only the nearest neighbours are listed, so longer bonds may be left out. In such a compound of Ta, HSE06's gap may be too wide as well as too narrow, and the levels' depths err with it. The edges' error also passes into the formation energies of charged states, and of those with a shallow or localised carrier."], "on_the_method": {"known_error": "This sort of defect wasn't checked systematically, but donors' levels deeper than 0.1 eV were 0.4 eV from measured ones on average, and anion vacancies' 0.6 eV; formation energies were 0.5 eV off for Schottky and Frenkel pairs, nearly all in halides, and a like calculation of neutral oxygen vacancies was 0.8 eV off."}}, "run_times": {"this_property": ["Our DFT code, r²SCAN single point (60 atoms, 16 k-points): 13 s on 16 vCPUs (AMD EPYC).", "Our DFT code, HSE06 single point with band energies (60 atoms, 8 k-points, bands at 3 k-points): 5.3 min on 32 vCPUs (AMD EPYC).", "Our DFT code, r²SCAN single point with band energies (60 atoms, 30 k-points, bands at 4 k-points): 22 s on 16 vCPUs (AMD EPYC).", "Our DFT code, r²SCAN DFPT Γ-point phonons, permittivity and Born charges with their ground state (60 atoms, 16 k-points, further k-points of its own for the field's response): 6.3 min on 16 vCPUs (AMD EPYC).", "pydefect, finite-size charge corrections, 22 runs: 2 to 3 s each on 4 vCPUs (AMD EPYC), summing to 56 s.", "Its runs, timed or not, include those on the perfect crystal, and any on an element, but not those behind its hull of competing phases."]}}